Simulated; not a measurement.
{"formula": "C15H20ClNO3", "space_group": "P-1", "property": "relaxed structure and formation energy", "method": {"name": "r²SCAN+rVV10", "program": "dft", "known_error": "On molecular and organic crystals with hydrogen in our tests, none with a Hubbard U, it put 14 formation energies 0.1 eV per atom below their measured enthalpies, and made volumes 5% too small, on average. Its competing phases and elements may have used any of our builds. Put on one zero, their energies agreed within 0.13 meV per atom in nine of ten, but about one magnetic run in fifty ended in another state."}, "notes": ["The hull is built from a list of measured and predicted phases of these elements, in the same method. Most of those were relaxed by a learned potential and then loosely by DFT, which in a few left the potential's cell as it was.", "The formation energy leaves out zero-point energy, which matters with so much hydrogen.", "The cohesive energy is relative to free atoms, and not to free molecules.", "An organic compound can lie far above the hull and still keep, since its bonds change only over high barriers.", "The groups are judged by their atoms' distances, and leave out bonds to metals.", "A label such as C1 counts that element's sites, in the structure's order.", "The formation energy is relative to graphite, H₂ molecules, O₂ molecules, N₂ molecules and Cl₂ molecules.", "Our list of phases has no other structure of this formula, so none was compared.", "In a crystal of molecules, the gap in r²SCAN+rVV10 was typically 35 to 45% narrower than by G₀W₀ in our tests."], "caution": "Some of these results are doubtful; see the notes after them.", "values": {"formation_energy_eV_per_atom": -0.227, "energy_above_hull_meV_per_atom": 199, "cohesive_energy_eV_per_atom": 4.65, "band_gap_eV": 3.83, "gap_is_direct": false, "least_direct_gap_eV": 3.86, "density_g_per_cm3": 1.47, "volume_Å3_per_atom": 8.43, "magnetic_order": "none", "covalent_groups_of_non_metals_per_formula_unit": {"C15H20ClNO3": 1}, "dimensions_of_bonding": 0, "is_polar": false, "nearest_neighbours_Å": {"C–H": 1.08, "C–O": 1.23, "C–N": 1.36, "C–C": 1.39, "C–Cl": 1.81}, "neighbours": {"C1 and C3": "3 C at 1.40 to 1.52 Å", "C2, C5 and C12": "2 H at 1.09 to 1.10 Å (106 to 108° apart) and 2 C at 1.51 to 1.53 Å (C–C–C 109 to 116°)", "C4 and C6": "1 H at 1.08 Å and 2 C at 1.39 to 1.40 Å (C–C–C 122°)", "C7 and C10": "1 O at 1.35 to 1.36 Å and 2 C at 1.39 to 1.41 Å", "C8": "1 O at 1.23 Å, 1 N at 1.36 Å and 1 C at 1.52 Å", "C9 and C14": "3 H at 1.09 Å and 1 O at 1.42 to 1.43 Å", "C11 and C15": "2 H at 1.09 Å (106 to 108° apart), 1 N at 1.46 Å and 1 C at 1.52 to 1.53 Å (N–C–C 112 to 113°)", "C13": "2 H at 1.09 Å (109° apart), 1 C at 1.51 Å and 1 Cl at 1.81 Å (C–C–Cl 111°)", "H1, H2, H3, H4, H5, H6, H7, H8, H9, H10, H11, H12, H13, H14, H15, H16, H17, H18, H19 and H20": "1 C at 1.08 to 1.10 Å", "O1": "1 C at 1.23 Å", "O2 and O3": "2 C at 1.35 to 1.43 Å (116° apart)", "N": "3 C (1 at 1.36 and 2 at 1.46 Å)", "Cl": "1 C at 1.81 Å"}, "lowest_mixture_of_other_formulas": [{"formula": "CH4", "space_group": "I-43m", "share_of_atoms": 0.312, "formation_energy_eV_per_atom": -0.258, "structure_is_from": "the Materials Project"}, {"formula": "C", "share_of_atoms": 0.312}, {"formula": "H2O", "space_group": "R-3", "share_of_atoms": 0.225, "formation_energy_eV_per_atom": -1.067, "structure_is_from": "the Materials Project"}, {"formula": "NH4Cl", "space_group": "P-43m", "share_of_atoms": 0.15, "formation_energy_eV_per_atom": -0.706, "structure_is_from": "the Materials Project"}], "energy_above_that_mixture_meV_per_atom": 199}, "structure": {"cell": {"a": 7.61, "b": 8.373, "c": 11.509, "alpha": 95.5, "beta": 104.78, "gamma": 105.04}, "sites": [["C", "2i", 0.0136, 0.2415, 0.3526], ["C", "2i", 0.0253, 0.2172, 0.1291], ["C", "2i", 0.061, 0.8346, 0.77], ["C", "2i", 0.0732, 0.8271, 0.5623], ["C", "2i", 0.1872, 0.3922, 0.4048], ["C", "2i", 0.224, 0.9743, 0.8042], ["C", "2i", 0.2313, 0.9674, 0.5954], ["C", "2i", 0.2335, 0.224, 0.1603], ["C", "2i", 0.2531, 0.9545, 0.3936], ["C", "2i", 0.3106, 0.0402, 0.7199], ["C", "2i", 0.2835, 0.4685, 0.3145], ["C", "2i", 0.3019, 0.5136, 0.7173], ["C", "2i", 0.3147, 0.5431, 0.8508], ["C", "2i", 0.4353, 0.7697, 0.1249], ["C", "2i", 0.4535, 0.6538, 0.6919], ["H", "2i", 0.0106, 0.7698, 0.467], ["H", "2i", 0.0483, 0.8761, 0.9537], ["H", "2i", 0.0098, 0.3383, 0.1075], ["H", "2i", 0.1039, 0.9447, 0.3516], ["H", "2i", 0.1482, 0.491, 0.4533], ["H", "2i", 0.1622, 0.5154, 0.6629], ["H", "2i", 0.187, 0.5149, 0.2483], ["H", "2i", 0.2735, 0.8298, 0.3896], ["H", "2i", 0.2802, 0.0321, 0.8995], ["H", "2i", 0.2906, 0.356, 0.4746], ["H", "2i", 0.2906, 0.662, 0.8776], ["H", "2i", 0.3414, 1.028, 0.3453], ["H", "2i", 0.3191, 0.3906, 0.6915], ["H", "2i", 0.3123, 0.664, 0.1186], ["H", "2i", 0.405, 0.5777, 0.3613], ["H", "2i", 0.3888, 0.8698, 0.0836], ["H", "2i", 0.4521, 0.541, 0.9078], ["H", "2i", 0.4315, 0.6453, 0.5935], ["H", "2i", 0.4427, 0.7754, 0.727], ["H", "2i", 0.4713, 0.2708, 0.9215], ["O", "2i", 0.289, 0.1194, 0.1089], ["O", "2i", 0.3182, 0.0409, 0.5168], ["O", "2i", 0.47, 0.1732, 0.7482], ["N", "2i", 0.3535, 0.3501, 0.2515], ["Cl", "2i", 0.1371, 0.3813, 0.8862]], "relaxed_in": "r²SCAN+rVV10", "before_relaxation": {"source": "a measured one from the Crystallography Open Database", "space_group": "P-1", "cell": {"a": 8.134, "b": 8.498, "c": 11.701, "alpha": 92.88, "beta": 105.98, "gamma": 106.44}, "sites": [["C", "2i", 0.029, 0.24, 0.3482], ["C", "2i", 0.0404, 0.2131, 0.1289], ["C", "2i", 0.0435, 0.836, 0.7707], ["C", "2i", 0.0587, 0.8211, 0.5679], ["C", "2i", 0.2006, 0.3845, 0.3983], ["C", "2i", 0.2027, 0.9694, 0.8019], ["C", "2i", 0.2151, 0.952, 0.599], ["C", "2i", 0.2353, 0.218, 0.1609], ["C", "2i", 0.247, 0.9296, 0.4024], ["C", "2i", 0.2897, 0.0266, 0.7195], ["C", "2i", 0.2942, 0.4582, 0.3091], ["C", "2i", 0.3161, 0.5332, 0.7201], ["C", "2i", 0.3243, 0.5608, 0.8488], ["C", "2i", 0.4545, 0.7928, 0.1315], ["C", "2i", 0.4646, 0.6681, 0.694], ["H", "2i", 0.0093, 0.7713, 0.4883], ["H", "2i", 0.0279, 0.8655, 0.9432], ["H", "2i", 0.0321, 0.3214, 0.1114], ["H", "2i", 0.1278, 0.9326, 0.3629], ["H", "2i", 0.1725, 0.4718, 0.4383], ["H", "2i", 0.1999, 0.5339, 0.6693], ["H", "2i", 0.2125, 0.4977, 0.2491], ["H", "2i", 0.2456, 0.8166, 0.4055], ["H", "2i", 0.2513, 0.021, 0.8811], ["H", "2i", 0.2848, 0.3482, 0.4589], ["H", "2i", 0.3116, 0.6686, 0.8668], ["H", "2i", 0.3268, 0.9818, 0.3587], ["H", "2i", 0.3296, 0.4257, 0.702], ["H", "2i", 0.342, 0.7106, 0.1243], ["H", "2i", 0.3975, 0.5526, 0.3506], ["H", "2i", 0.4323, 0.8859, 0.0942], ["H", "2i", 0.4405, 0.5597, 0.8995], ["H", "2i", 0.4432, 0.6597, 0.6078], ["H", "2i", 0.458, 0.7753, 0.7211], ["H", "2i", 0.4768, 0.2539, 0.9073], ["O", "2i", 0.2827, 0.1159, 0.111], ["O", "2i", 0.3076, 0.0158, 0.5215], ["O", "2i", 0.4475, 0.1543, 0.7447], ["N", "2i", 0.3539, 0.3395, 0.2491], ["Cl", "2i", 0.1485, 0.4024, 0.881]]}}, "measured": ["Measured at 125 K: a = 8.134 Å, b = 8.498 Å, c = 11.701 Å, α = 92.88°, β = 105.98° and γ = 106.44° (Cheng, Acta Crystallographica E, 2008; COD 2218077). The relaxed volume is 8.7% smaller. In the measured cell, the relaxed fractional coordinates put every atom but H within 0.24 Å of its measured place, and every H within 0.43 Å. A measured place of H is often rough, above all where it was found with X-rays, which hardly see H and put it too near the atom that it is bonded to."], "notes_on_the_results": {"notes": ["DFT reaches this structure both by itself and after a learned potential has taken the relaxation's first steps. No distortion of lower symmetry was looked for, except any that an order of spins or orbitals brings, so the crystal may be unstable against one.", "Its volume ends 9% smaller and its cell's a ends 6% shorter than in the measured structure from which it began. The calculation leaves out thermal and zero-point expansion.", "The strongest bonds, judged by their lengths, form separate C₁₅H₂₀O₃NCl groups, and the shortest contact between those is H–H at 2.24 Å. Between atoms other than H it is O–O at 3.12 Å.", "No moments survive from a start with parallel spins.", "The band gap is indirect, from the zone-boundary point k = (0.5, 0, −0.5) to the zone-boundary point k = (0, 0.5, 0). The least direct gap lies at the zone-boundary point k = (0, 0, 0.5). Here k is in the reciprocal axes of the conventional cell."]}, "run_times": {"relaxation_and_ground_state": ["The learned potential PET-MAD, first guess at the structure, which DFT may not use (80 atoms): 59 s on 4 vCPUs (AMD EPYC).", "r²SCAN+rVV10 single point, 2 runs (80 atoms, 18 k-points, spin-polarised): 11 s each on 16 vCPUs (AMD EPYC).", "r²SCAN+rVV10 relaxation, 4 runs (80 atoms): from 27 s (18 k-points, 14 steps) to 38 s (60 k-points, 2 steps) on 16 vCPUs, summing to 2.3 min.", "r²SCAN+rVV10 single point with band energies, 3 runs (80 atoms, 18 k-points): from 19 s (bands at 67 k-points) to 1.7 min (bands at 95 k-points) on 16 vCPUs, summing to 2.3 min.", "Together these used 84 vCPU-minutes."]}}